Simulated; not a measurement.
{"material": "amorphous Si₇₀Al₁₆Zr₁₄ oxynitride with 38% N", "family": "silicate glasses and oxynitrides", "design": {"base": "Si", "second": "Zr", "second_percent": 14, "third": "Al", "third_percent": 16, "fourth": null, "fourth_percent": 0, "nitrogen": 38}, "nominal_atomic_percent": {"Al": 6.12, "N": 23.46, "O": 38.28, "Si": 26.78, "Zr": 5.36}, "method": "One cell of this glass, which learned potentials quenched from the melt and DFT then relaxed. One cell's values scatter about the glass's. Springs kept the hot anions from pairing. So fast a quench leaves more disorder than a real glass has, and the composition may really crystallise or unmix. VASP then calculated the cells in r²SCAN+rVV10 at one k-point, without spin. A cell counts as relaxed if no force is over 0.15 eV/Å. A learned potential proposes how the ions follow a strain or a field, and directions in which it slides are pinned. That can leave one cell's modulus a fifth too high. The moduli are Voigt's averages, an upper bound. Neighbours are counted within 1.32 times the cation's usual distance to its three nearest anions, and their means are over the cations. The mean bond length averages each kind of bond's median. The formation energy is from the elements' crystals and molecules, whose runs had their own cutoff and k-meshes, with no correction. The electrons' responses are plain r²SCAN's. The spectrum is of independent electrons on a finer mesh, with the empty bands raised by HSE06's shift. Tauc's line is fitted where α is 30,000 to 200,000 per cm, and no gap is given where it ends well below the cells' lowest transitions. The index is at 633 nm, from ε∞ in a finite field, with that spectrum's dispersion.", "check_against_measurements": {"summary": "Against measurements on dense films and bulk glasses of oxides and oxynitrides, this method's mean error, and its root-mean-square error in a change, were: density 1% low and 5% (45 cases); Young's modulus 18% low and 21% (29 cases); index 1% high and 3% (34 cases); dielectric constant κ 3% low and 37% (76 cases); Tauc gap 13% low and 23% (31 cases, and 1 with no value). Over amorphous materials of all sorts, they were 1% high and 2% for 50 bond lengths, and 1% high and 13% for 53 coordination numbers. No formation energy or thermal conductivity was compared.", "properties": {"density": {"bar": "met", "least_change_taken_as_resolved": "12%"}, "Young's modulus": {"bar": "missed, with an error in a change of 21% (23% among films), against a bar of 11% and 64% for predicting no change", "least_change_taken_as_resolved": "26%"}, "refractive index": {"bar": "missed, with an error in a change of 4.1% among films, against a bar of 3.5% and 19% for predicting no change", "least_change_taken_as_resolved": "7%"}, "dielectric constant κ": {"bar": "missed, with an error in a change of 37% (45% among films), against a bar of 15% and 90% for predicting no change", "least_change_taken_as_resolved": "45%"}, "Tauc gap": {"bar": "missed, with an error in a change of 23%, against a bar of 9% and 39% for predicting no change", "least_change_taken_as_resolved": "26%"}, "mean bond length": {"bar": "missed, with an error in a change of 2.7% among films, against a bar of 2% and 22% for predicting no change", "least_change_taken_as_resolved": "4%"}, "mean coordination number": {"bar": "missed, with an error in a change of 13% (15% among films), against a bar of 10% and 69% for predicting no change", "least_change_taken_as_resolved": "17%"}}}, "atoms_in_the_cell": {"Al": 6, "N": 24, "O": 39, "Si": 27, "Zr": 6}, "density_g_per_cm3": 3.245, "youngs_modulus_gpa": 154.668, "mean_coordination": 4.41, "mean_bond_length_angstrom": 1.813, "formation_energy_ev_per_atom": -2.31, "static_dielectric_constant": 8.211, "refractive_index": 1.848, "tauc_gap_ev": 4.109, "bulk_modulus_gpa": 107.208, "shear_modulus_gpa": 61.398, "electronic_dielectric_constant": 3.327, "hse06_gap_between_levels_at_gamma_ev": 3.856, "failures": [], "structure_from_the_learned_potential": {"cubic_cell_side_angstrom": 10.762, "positions_angstrom": {"Al": [[7.601, 9.641, 8.681], [7.197, 5.444, 0.425], [7.477, 3.627, 5.974], [6.762, 10.389, 2.879], [4.067, 10.473, 4.863], [7.865, 8.671, 1.108]], "N": [[6.013, 9.452, 1.143], [7.234, 4.86, 7.353], [1.641, 8.609, 0.774], [4.677, 4.948, 2.914], [0.007, 10.259, 3.354], [6.604, 8.108, 5.498], [7.734, 10.32, 6.837], [2.74, 6.431, 4.069], [8.19, 7.915, 7.739], [5.824, 2.918, 9.071], [9.789, 8.816, 1.058], [6.487, 3.521, 4.472], [0.173, 3.879, 9.801], [3.708, 9.604, 10.571], [3.996, 7.206, 1.431], [0.691, 1.793, 8.237], [4.488, 2.55, 2.724], [6.976, 6.986, 1.251], [8.612, 1.84, 8.982], [6.316, 0.123, 9.277], [9.205, 3.893, 4.86], [0.203, 6.806, 2.735], [2.44, 0.503, 1.966], [4.786, 1.164, 0.507]], "O": [[7.112, 1.984, 6.837], [8.869, 4.848, 0.607], [9.344, 6.148, 6.369], [5.037, 7.787, 7.796], [4.758, 6.232, 5.686], [3.238, 6.984, 9.717], [3.805, 3.556, 5.26], [7.511, 8.74, 3.097], [5.349, 7.53, 3.318], [10.319, 3.896, 7.131], [1.475, 0.351, 10.132], [5.13, 0.494, 5.977], [4.11, 3.739, 0.234], [2.708, 6.923, 7.212], [4.475, 5.167, 8.102], [7.169, 0.487, 4.352], [2.031, 4.229, 7.522], [0.2, 10.122, 6.222], [0.778, 5.467, 5.204], [0.05, 6.62, 0.024], [8.193, 10.663, 1.831], [0.671, 2.084, 3.721], [3.282, 1.968, 9.114], [8.97, 2.544, 2.796], [0.909, 8.139, 5.008], [3.909, 8.852, 5.636], [0.709, 8.284, 8.299], [9.265, 6.022, 9.037], [2.578, 10.523, 7.733], [9.53, 1.389, 5.365], [7.714, 6.11, 3.859], [7.905, 8.669, 10.096], [6.395, 5.564, 9.701], [4.847, 10.71, 3.185], [9.531, 10.139, 8.791], [9.121, 8.701, 5.087], [2.409, 0.196, 4.594], [6.522, 4.012, 1.343], [10.445, 0.834, 1.084]], "Si": [[4.493, 2.421, 10.088], [10.148, 4.868, 5.848], [5.593, 7.827, 1.557], [6.72, 0.597, 5.875], [4.859, 3.595, 4.057], [5.061, 7.751, 6.126], [1.392, 0.62, 3.397], [3.149, 7.997, 0.207], [7.985, 8.726, 6.256], [2.243, 10.243, 0.558], [8.325, 6.188, 7.646], [9.854, 2.394, 4.138], [0.276, 7.68, 1.367], [5.29, 10.398, 10.637], [6.94, 7.483, 3.943], [4.895, 3.845, 1.652], [3.915, 6.703, 8.31], [5.987, 4.584, 8.52], [6.944, 1.665, 8.705], [3.995, 6.468, 3.005], [0.756, 3.556, 8.189], [9.787, 10.359, 1.88], [10.548, 9.371, 4.81], [10.033, 5.217, 10.308], [1.113, 6.728, 4.057], [4.108, 1.036, 2.12], [2.11, 0.93, 8.707]], "Zr": [[9.856, 8.226, 9.458], [7.843, 4.226, 3.113], [1.847, 8.887, 6.887], [9.633, 0.792, 7.247], [2.968, 5.209, 5.946], [10.271, 1.835, 10.14]]}}, "structure_relaxed_by_dft": {"cubic_cell_side_angstrom": 10.75, "positions_angstrom": {"Al": [[7.621, 9.649, 8.682], [7.176, 5.443, 0.415], [7.476, 3.625, 5.952], [6.75, 10.379, 2.867], [4.06, 10.461, 4.861], [7.853, 8.658, 1.11]], "N": [[6.004, 9.438, 1.139], [7.236, 4.854, 7.337], [1.623, 8.595, 0.765], [4.626, 4.934, 2.911], [0.009, 10.243, 3.356], [6.595, 8.107, 5.499], [7.73, 10.319, 6.831], [2.736, 6.444, 4.096], [8.199, 7.912, 7.738], [5.82, 2.918, 9.061], [9.772, 8.796, 1.073], [6.491, 3.53, 4.442], [0.168, 3.87, 9.791], [3.695, 9.593, 10.567], [3.977, 7.221, 1.456], [0.691, 1.792, 8.214], [4.485, 2.537, 2.723], [6.966, 6.968, 1.271], [8.607, 1.845, 8.973], [6.314, 0.121, 9.264], [9.191, 3.893, 4.846], [0.189, 6.768, 2.737], [2.433, 0.499, 1.96], [4.787, 1.166, 0.503]], "O": [[7.114, 1.992, 6.82], [8.842, 4.836, 0.607], [9.356, 6.148, 6.377], [5.034, 7.773, 7.793], [4.757, 6.218, 5.673], [3.265, 6.958, 9.729], [3.803, 3.542, 5.264], [7.502, 8.735, 3.088], [5.355, 7.514, 3.325], [10.3, 3.872, 7.116], [1.466, 0.347, 10.106], [5.124, 0.494, 5.973], [4.08, 3.739, 0.231], [2.708, 6.91, 7.215], [4.468, 5.15, 8.09], [7.156, 0.493, 4.336], [2.024, 4.231, 7.524], [0.198, 10.12, 6.222], [0.779, 5.443, 5.197], [0.045, 6.601, 0.036], [8.182, 10.661, 1.82], [0.673, 2.089, 3.707], [3.28, 1.963, 9.096], [8.969, 2.571, 2.762], [0.899, 8.124, 5.012], [3.903, 8.842, 5.631], [0.721, 8.282, 8.303], [9.253, 6.013, 9.036], [2.581, 10.509, 7.712], [9.505, 1.382, 5.328], [7.744, 6.114, 3.885], [7.902, 8.665, 10.094], [6.389, 5.579, 9.674], [4.837, 10.681, 3.18], [9.537, 10.142, 8.787], [9.106, 8.691, 5.083], [2.406, 0.196, 4.591], [6.492, 4.018, 1.334], [10.461, 0.811, 1.09]], "Si": [[4.486, 2.422, 10.075], [10.132, 4.859, 5.841], [5.58, 7.82, 1.567], [6.716, 0.604, 5.865], [4.855, 3.585, 4.055], [5.054, 7.739, 6.12], [1.388, 0.621, 3.39], [3.138, 7.99, 0.213], [7.977, 8.721, 6.26], [2.226, 10.231, 0.555], [8.317, 6.186, 7.641], [9.839, 2.403, 4.116], [0.267, 7.659, 1.378], [5.286, 10.385, 10.616], [6.95, 7.479, 3.948], [4.867, 3.84, 1.65], [3.917, 6.683, 8.309], [5.987, 4.579, 8.501], [6.941, 1.666, 8.706], [3.983, 6.469, 3.023], [0.747, 3.554, 8.184], [9.774, 10.339, 1.884], [10.534, 9.363, 4.811], [10.019, 5.201, 10.302], [1.106, 6.71, 4.062], [4.103, 1.03, 2.113], [2.106, 0.934, 8.681]], "Zr": [[9.854, 8.212, 9.454], [7.843, 4.25, 3.076], [1.86, 8.866, 6.87], [9.627, 0.803, 7.215], [2.959, 5.196, 5.94], [10.267, 1.8, 10.123]]}}, "run_times": ["melt and quench on the learned potential PET-MAD-S 1.6 (with VASP's single points, to correct its pressure), 6 runs (99 to 102 atoms): 3,293 to 5,139 s each on 4 vCPUs (AMD EPYC, Intel Xeon).", "r²SCAN+rVV10 relaxation in VASP, 6 runs (99 to 102 atoms): 301 to 398 s each on 16 vCPUs (AMD EPYC, Intel Xeon).", "r²SCAN response to a field in VASP, 4 runs (99 to 102 atoms): 748 to 1,374 s each on 16 vCPUs (AMD EPYC, Intel Xeon).", "r²SCAN+rVV10 force constants in VASP, 4 runs (99 to 102 atoms): 479 to 676 s each on 16 vCPUs (AMD EPYC).", "r²SCAN+rVV10 elastic constants in VASP, 6 runs (99 to 102 atoms): 554 to 720 s each on 16 vCPUs (AMD EPYC, Intel Xeon).", "HSE06 levels in VASP, 4 runs (99 to 102 atoms): 108 to 188 s each on 16 vCPUs (AMD EPYC, Intel Xeon).", "r²SCAN optical spectrum in VASP, 4 runs (99 to 102 atoms): 346 to 576 s each on 16 vCPUs (AMD EPYC, Intel Xeon)."]}